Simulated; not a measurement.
{"formula": "CsV2S3", "space_group": "Cmcm", "property": "relaxed structure and formation energy", "method": {"name": "r²SCAN+rVV10", "program": "dft", "known_error": "On compounds with a large volume per atom in our tests, it missed measured formation enthalpies by 0.06 eV per atom and volumes by 1.7% on average. Its competing phases and elements may have used any of our builds. Put on one zero, their energies agreed within 0.13 meV per atom in nine of ten, but about one magnetic run in fifty ended in another state."}, "notes": ["A learned potential took the relaxation's first steps, and DFT finished it. No distortion of lower symmetry was looked for, except any that an order of spins or orbitals brings, so the crystal may be unstable against one.", "The hull is built from a list of measured and predicted phases of these elements, in the same method. Most of those were relaxed by a learned potential and then loosely by DFT, which in a few left the potential's cell as it was.", "In our tests the cohesive energies of 22 transition metals missed by 0.4 eV per atom on average, and a compound carries its elements' errors in proportion.", "A label such as S1 counts that element's sites, in the structure's order.", "The formation energy is relative to bcc Cs, bcc V and orthorhombic S₈.", "Our list of phases has no other structure of this formula, so none was compared.", "r²SCAN+rVV10 can give a metal moments that are too large, or that the real one lacks, and can choose the wrong order."], "caution": "Some of these results are doubtful; see the notes after them.", "values": {"formation_energy_eV_per_atom": -1.242, "energy_above_hull_meV_per_atom": 147, "cohesive_energy_eV_per_atom": 4.55, "band_gap_eV": 0.0, "states_at_fermi_level_per_eV_per_atom": 0.18, "unenhanced_sommerfeld_coefficient_mJ_per_K2_per_mol_of_atoms": 0.44, "density_g_per_cm3": 3.55, "volume_Å3_per_atom": 25.78, "magnetic_order": "antiferromagnetic", "kind_of_order_is_decided_in_this_method": true, "net_moment_μB_per_formula_unit": 0.0, "dimensions_of_bonding": 3, "is_polar": false, "nearest_neighbours_Å": {"V–S": 2.25, "Cs–S": 3.61}, "neighbours": {"Cs": "10 S at 3.61 to 3.90 Å", "V": "4 S (2 at 2.25 and 2 at 2.36 Å) and 3 V (1 at 2.53 and 2 at 2.79 Å) [VS₄ tetrahedron, angles 105 to 115°]", "S1": "4 V at 2.36 Å and 2 Cs at 3.71 Å", "S2": "2 V at 2.25 Å (77° apart) and 4 Cs (2 at 3.61, 1 at 3.68 and 1 at 3.90 Å)"}, "lowest_mixture_of_other_formulas": [{"formula": "VS", "space_group": "P6_3/mmc", "share_of_atoms": 0.556, "formation_energy_eV_per_atom": -1.338, "structure_is_from": "the Materials Project"}, {"formula": "Cs3VS4", "space_group": "Pnma", "share_of_atoms": 0.444, "formation_energy_eV_per_atom": -1.453, "structure_is_from": "the Materials Project"}], "energy_above_that_mixture_meV_per_atom": 147}, "structure": {"cell": {"a": 9.375, "b": 11.829, "c": 5.58}, "sites": [["Cs", "4c", 0, 0.1736, 0.25], ["V", "8e", 0.3653, 0, 0], ["S", "4c", 0, 0.6201, 0.25], ["S", "8g", 0.228, 0.8978, 0.25]], "relaxed_in": "r²SCAN+rVV10", "before_relaxation": {"source": "a calculated one from the Open Quantum Materials Database", "space_group": "Cmcm", "cell": {"a": 9.512, "b": 12.528, "c": 5.417}, "sites": [["Cs", "4c", 0, 0.1756, 0.25], ["V", "8e", 0.3716, 0, 0], ["S", "4c", 0, 0.6193, 0.25], ["S", "8g", 0.2371, 0.8994, 0.25]]}}, "notes_on_the_results": {"notes": ["The states at the Fermi level are averaged over about 0.1 eV. Its bands overlap so little that this average may be what gives it most of them, so they and the Sommerfeld coefficient are only rough.", "Through its 4 S, V shares edges with 3 V, and corners with 2 V (V–S–V 106°). That count leaves out Cs.", "It has no gap, as the valence and conduction bands overlap, by at least 0.06 eV.", "Its bands, in r²SCAN+rVV10, touch or overlap only slightly, and that functional can close a real gap."]}, "run_times": {"relaxation_and_ground_state": ["The learned potential PET-OMat, first guess at the structure, which DFT may not use (12 atoms): 9 s on 4 vCPUs (Intel Xeon).", "r²SCAN+rVV10 single point, 6 runs (12 atoms): from 11 s (32 k-points, spin-polarised) to 1.9 min (288 k-points, spin-polarised) on 4 vCPUs, summing to 3.7 min.", "r²SCAN+rVV10 single point, 31 runs (spin-polarised): from 6 s (12 atoms, 180 k-points, light settings) to 54 s (24 atoms, 180 k-points) on 16 vCPUs, summing to 12 min.", "r²SCAN+rVV10 single point (24 atoms, 144 k-points, spin-polarised): 3 s on one H100 GPU.", "r²SCAN+rVV10 relaxation, 4 runs (spin-polarised): from 11 s (12 atoms, 128 k-points, 2 steps) to 23 s (24 atoms, 72 k-points, 6 steps) on 16 vCPUs, summing to 67 s.", "r²SCAN+rVV10 relaxation, 2 runs (12 atoms, spin-polarised, 6 steps): 23 s (54 k-points) and 96 s (128 k-points) on 4 vCPUs (Intel Xeon 6975P-C).", "r²SCAN+rVV10 single point (24 atoms, 90 k-points, spin-polarised, light settings): 2.4 min on 16 vCPUs (Intel Xeon).", "r²SCAN+rVV10 single point with band energies, 2 runs (24 atoms, 144 k-points, spin-polarised): 37 s (bands at 30 k-points) and 70 s (bands at 87 k-points) on 16 vCPUs (AMD EPYC).", "r²SCAN+rVV10 single point with band energies (24 atoms, 144 k-points, bands at 15 k-points, spin-polarised): 1.9 min on 4 vCPUs (Intel Xeon 6975P-C).", "Together these used 5.0 vCPU-hours and 3 s of an H100."]}}